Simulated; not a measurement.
{"material": "amorphous Al₀.₈Mg₀.₂O₁.₄ on Ge", "family": "amorphous insulators on silicon, germanium and other cubic channels", "design": {"channel": "Ge", "host": "Al", "guest": "Mg", "share": 0.2, "nitrogen": 0}, "what": "one cell of amorphous Al₀.₈Mg₀.₂O₁.₄", "formula": "Al40Mg10O70", "method": "Quenched from the melt with the learned potential PET-MAD, which also gave the vibrations, and relaxed with its cell in r²SCAN (our DFT code). The gap with vibrations is from one snapshot, so its difference from the gap at rest is noisy. A gap is at Γ. It passes over one filled level for every 20 anions, and up to as many empty ones that are spread over fewer than ten atoms. Our DFT code is version 0.2.0, and VASP is version 6.6.1, in our patched build r10. PET-MAD gives forces in two ways, as the gradient of its energy and by a quicker direct prediction, which needn't agree with it. This cell was quenched with the gradient, and the glasses in the method's own check against measurements with the direct forces. The optical permittivity is from r²SCAN in VASP.", "check_against_measurements": {"summary": "This method failed its check, against internal photoemission from one group on 12 channels and photoemission from seven groups on silicon. Between channels, a change in the insulator's conduction edge over the channel's valence edge was 0.68 eV off (root mean square), where 0.5 was allowed and predicting no change gives 0.70. A change of insulator was 0.69 eV off for electrons, against 0.64, and 0.87 for holes, against 0.92. Without silica, both were about twice as far off as predicting no change. Against internal photoemission, the conduction edges of insulators other than silica lay 0.5 eV too low on silicon, on average, and 0.5 eV too high on germanium. Barriers for holes were 0.7 eV too high on average, and Al₂O₃'s and HfO₂'s on silicon 0.9 to 2.3 eV too high. Nine of the alloy channels weren't compared, SiGe among them. The channel's gap, which the barrier for electrons subtracts, is unchecked, as are the density, the permittivity and the bonds.", "properties": {}}, "caveats": ["By our own rule, a cell is partly crystallised if its cations' strongest Bragg peak is over half a perfect crystal's. Glassy ones have 0.15 to 0.4 of it, and some lie between.", "The hybrid's gaps of these glasses can miss those of real films by about 2 eV either way. Silica's is 9.9 eV against a measured 8.9 (Afanas'ev and Stesmans, 2000)."], "quench_ps": 14.1, "partly_crystallised": false, "density_g_cm3": 2.883, "optical_permittivity_zz": 2.651, "gap_ev": {"r2scan": 4.197, "hse06": 5.277, "dielectric_dependent_pbe0": 7.284, "dielectric_dependent_pbe0_with_vibrations": 6.899}, "cations": {"Al": {"anions_around": 4.35, "median_bond_angstrom": 1.789}, "Mg": {"anions_around": 4.7, "median_bond_angstrom": 2.036}}, "largest_force_left_ev_angstrom": 0.07, "structure_from_learned_potential": {"lattice_angstrom": [[11.197, 0.0, 0.0], [0.0, 11.197, 0.0], [0.0, 0.0, 11.197]], "sites_fractional": [["O", 0.9934, 0.7421, 0.9762], ["O", 0.45, 0.2424, 0.8767], ["O", 0.851, 0.4705, 0.4814], ["O", 0.6051, 0.2274, 0.7203], ["Al", 0.7072, 0.4118, 0.4765], ["O", 0.4243, 0.4155, 0.7101], ["Al", 0.129, 0.7966, 0.0393], ["O", 0.543, 0.2111, 0.4509], ["Al", 0.3218, 0.2895, 0.952], ["O", 0.415, 0.667, 0.0739], ["O", 0.7596, 0.1559, 0.3089], ["O", 0.6732, 0.4281, 0.7301], ["Al", 0.8828, 0.7628, 0.6441], ["O", 0.0423, 0.5746, 0.3253], ["Al", 0.8747, 0.2364, 0.2192], ["O", 0.2251, 0.1649, 0.9368], ["Al", 0.3954, 0.1216, 0.4883], ["Al", 0.2642, 0.7068, 0.7808], ["Al", 0.5431, 0.3601, 0.8045], ["Al", 0.3887, 0.7845, 0.9773], ["Mg", 0.9362, 0.3344, 0.5481], ["Mg", 0.4441, 0.3722, 0.541], ["Al", 0.7635, 0.2868, 0.7128], ["Al", 0.1061, 0.1926, 0.8362], ["O", 0.2271, 0.8352, 0.6947], ["Al", 0.176, 0.5275, 0.9701], ["Mg", 0.3737, 0.9308, 0.6632], ["O", 0.991, 0.1312, 0.2301], ["Al", 0.0187, 0.4763, 0.2012], ["O", 0.0435, 0.941, 0.5434], ["O", 0.644, 0.8793, 0.7425], ["Al", 0.6548, 0.9546, 0.9986], ["O", 0.6078, 0.3883, 0.9629], ["O", 0.3834, 0.0824, 0.3329], ["Mg", 0.5303, 0.5378, 0.0321], ["O", 0.8888, 0.9196, 0.7044], ["Al", 0.0697, 0.9124, 0.7004], ["Al", 0.2692, 0.4305, 0.7417], ["O", 0.7982, 0.9259, 0.9318], ["O", 0.7834, 0.2867, 0.101], ["O", 0.1627, 0.9699, 0.3068], ["O", 0.0313, 0.7569, 0.7258], ["Al", 0.1662, 0.6756, 0.3135], ["Al", 0.8947, 0.8488, 0.0277], ["O", 0.9645, 0.6885, 0.5256], ["O", 0.6699, 0.5444, 0.1437], ["O", 0.0312, 0.1993, 0.5045], ["O", 0.1616, 0.7487, 0.1805], ["O", 0.343, 0.3148, 0.0991], ["O", 0.4132, 0.7486, 0.8192], ["O", 0.9741, 0.3474, 0.2751], ["Al", 0.6451, 0.894, 0.5827], ["Mg", 0.179, 0.1729, 0.6031], ["O", 0.4915, 0.069, 0.6259], ["O", 0.8811, 0.9275, 0.3093], ["O", 0.9031, 0.3633, 0.714], ["O", 0.2782, 0.0141, 0.5327], ["O", 0.7626, 0.7966, 0.535], ["O", 0.2864, 0.4362, 0.9032], ["Mg", 0.628, 0.2092, 0.0423], ["Al", 0.794, 0.8137, 0.3828], ["Al", 0.018, 0.9808, 0.2348], ["Mg", 0.9094, 0.0635, 0.5834], ["O", 0.6827, 0.0326, 0.1257], ["Al", 0.297, 0.428, 0.2101], ["O", 0.3225, 0.2502, 0.5367], ["Al", 0.629, 0.1548, 0.5735], ["O", 0.4544, 0.4836, 0.2065], ["O", 0.231, 0.5796, 0.6919], ["O", 0.3945, 0.8309, 0.2733], ["O", 0.5643, 0.4779, 0.4678], ["O", 0.0571, 0.5045, 0.8747], ["O", 0.5403, 0.6662, 0.3173], ["O", 0.8112, 0.6678, 0.327], ["Mg", 0.098, 0.2319, 0.3385], ["O", 0.7186, 0.0294, 0.5472], ["Al", 0.3036, 0.0321, 0.9639], ["Al", 0.7915, 0.6425, 0.171], ["Al", 0.7417, 0.0048, 0.264], ["Al", 0.5057, 0.1134, 0.7945], ["O", 0.6158, 0.6287, 0.8807], ["O", 0.5406, 0.8499, 0.975], ["O", 0.1905, 0.7633, 0.4413], ["Al", 0.572, 0.7713, 0.8368], ["Al", 0.3726, 0.1985, 0.21], ["O", 0.5062, 0.8479, 0.5235], ["Al", 0.1726, 0.9197, 0.461], ["O", 0.3906, 0.0111, 0.8339], ["Al", 0.5209, 0.8138, 0.3714], ["O", 0.5308, 0.2188, 0.1935], ["O", 0.629, 0.0744, 0.895], ["O", 0.0209, 0.9242, 0.09], ["Al", 0.9533, 0.39, 0.8588], ["Al", 0.6229, 0.2378, 0.3137], ["O", 0.2851, 0.5753, 0.2977], ["Al", 0.3161, 0.9673, 0.248], ["O", 0.6587, 0.8881, 0.3352], ["O", 0.7473, 0.2756, 0.5499], ["Mg", 0.1285, 0.6917, 0.5894], ["O", 0.2599, 0.2955, 0.2938], ["O", 0.9973, 0.2584, 0.9209], ["Mg", 0.9677, 0.6467, 0.8418], ["O", 0.0996, 0.0638, 0.745], ["Al", 0.9167, 0.5926, 0.4187], ["O", 0.7863, 0.7844, 0.1162], ["O", 0.8208, 0.6567, 0.7442], ["O", 0.1573, 0.4777, 0.1201], ["Al", 0.5797, 0.5083, 0.3005], ["O", 0.8261, 0.4759, 0.9135], ["Al", 0.7757, 0.9958, 0.7908], ["Al", 0.7582, 0.4337, 0.0524], ["O", 0.8186, 0.1378, 0.7363], ["O", 0.2624, 0.8829, 0.9957], ["O", 0.2158, 0.6782, 0.933], ["Al", 0.7301, 0.55, 0.8083], ["O", 0.8903, 0.5263, 0.1288], ["O", 0.6855, 0.3824, 0.3187], ["O", 0.1753, 0.3009, 0.7343], ["O", 0.3382, 0.0611, 0.119], ["Al", 0.4047, 0.657, 0.2296]]}, "structure_after_r2scan": {"lattice_angstrom": [[11.12, -0.127, 0.044], [-0.127, 11.153, 0.166], [0.044, 0.166, 11.346]], "sites_fractional": [["O", 0.9954, 0.761, 0.9632], ["O", 0.4392, 0.2466, 0.8724], ["O", 0.8564, 0.4669, 0.4812], ["O", 0.5989, 0.2286, 0.7197], ["Al", 0.7116, 0.4078, 0.473], ["O", 0.4251, 0.4224, 0.7105], ["Al", 0.1225, 0.8076, 0.0435], ["O", 0.5486, 0.2048, 0.4502], ["Al", 0.3165, 0.29, 0.9552], ["O", 0.4137, 0.6627, 0.0743], ["O", 0.7619, 0.1527, 0.3066], ["O", 0.6741, 0.4275, 0.7351], ["Al", 0.883, 0.7588, 0.6405], ["O", 0.0447, 0.5727, 0.3271], ["Al", 0.8783, 0.236, 0.2174], ["O", 0.2195, 0.1629, 0.9406], ["Al", 0.3986, 0.1221, 0.485], ["Al", 0.2641, 0.706, 0.7767], ["Al", 0.5403, 0.3615, 0.8061], ["Al", 0.3784, 0.7765, 0.9735], ["Mg", 0.9395, 0.334, 0.5557], ["Mg", 0.4473, 0.3756, 0.5475], ["Al", 0.7601, 0.2857, 0.7153], ["Al", 0.104, 0.1891, 0.8354], ["O", 0.2258, 0.8356, 0.6933], ["Al", 0.1778, 0.5286, 0.9705], ["Mg", 0.3712, 0.935, 0.6674], ["O", 0.9939, 0.1316, 0.2311], ["Al", 0.0207, 0.4809, 0.2021], ["O", 0.0469, 0.9414, 0.5415], ["O", 0.6458, 0.8807, 0.7416], ["Al", 0.6477, 0.9601, 0.9987], ["O", 0.6062, 0.3878, 0.9644], ["O", 0.385, 0.0821, 0.3319], ["Mg", 0.5291, 0.5334, 0.0351], ["O", 0.8925, 0.9153, 0.6993], ["Al", 0.0707, 0.9101, 0.6976], ["Al", 0.2696, 0.4316, 0.7434], ["O", 0.7911, 0.9319, 0.9279], ["O", 0.7869, 0.2894, 0.102], ["O", 0.1655, 0.9683, 0.3047], ["O", 0.0297, 0.7509, 0.7191], ["Al", 0.1684, 0.6778, 0.3134], ["Al", 0.8924, 0.8583, 0.0227], ["O", 0.962, 0.691, 0.5199], ["O", 0.6716, 0.5435, 0.1435], ["O", 0.0315, 0.2008, 0.5061], ["O", 0.1493, 0.7482, 0.1802], ["O", 0.3441, 0.3183, 0.0983], ["O", 0.413, 0.7518, 0.8156], ["O", 0.9761, 0.3477, 0.2726], ["Al", 0.6436, 0.8914, 0.5811], ["Mg", 0.181, 0.1734, 0.6037], ["O", 0.493, 0.0652, 0.6277], ["O", 0.8837, 0.9249, 0.3101], ["O", 0.9023, 0.363, 0.7182], ["O", 0.2798, 0.0141, 0.5312], ["O", 0.7607, 0.7942, 0.5366], ["O", 0.2829, 0.4361, 0.9024], ["Mg", 0.6294, 0.2096, 0.0457], ["Al", 0.795, 0.8097, 0.3859], ["Al", 0.0206, 0.9811, 0.2347], ["Mg", 0.9106, 0.0604, 0.5748], ["O", 0.6875, 0.0288, 0.1258], ["Al", 0.2971, 0.4282, 0.21], ["O", 0.3284, 0.2493, 0.5369], ["Al", 0.6306, 0.1508, 0.5767], ["O", 0.4554, 0.4819, 0.2121], ["O", 0.2297, 0.5795, 0.6912], ["O", 0.3962, 0.829, 0.2721], ["O", 0.5703, 0.4757, 0.4669], ["O", 0.0553, 0.5077, 0.8806], ["O", 0.5426, 0.6645, 0.3165], ["O", 0.8108, 0.6657, 0.3271], ["Mg", 0.0972, 0.2328, 0.3394], ["O", 0.7206, 0.0277, 0.5453], ["Al", 0.3041, 0.0336, 0.9665], ["Al", 0.7937, 0.6439, 0.1726], ["Al", 0.7446, 0.0016, 0.2628], ["Al", 0.5003, 0.1173, 0.7989], ["O", 0.6127, 0.6277, 0.8831], ["O", 0.5364, 0.8488, 0.9728], ["O", 0.1924, 0.7633, 0.4395], ["Al", 0.5712, 0.7722, 0.8398], ["Al", 0.3743, 0.2004, 0.2096], ["O", 0.506, 0.8432, 0.5216], ["Al", 0.1753, 0.9198, 0.4589], ["O", 0.382, 0.0136, 0.8327], ["Al", 0.5205, 0.8097, 0.3726], ["O", 0.5337, 0.2208, 0.1949], ["O", 0.6089, 0.0863, 0.9122], ["O", 0.0188, 0.9313, 0.0904], ["Al", 0.9525, 0.3898, 0.8606], ["Al", 0.6263, 0.2344, 0.3134], ["O", 0.2844, 0.5766, 0.2952], ["Al", 0.3208, 0.9671, 0.247], ["O", 0.6607, 0.8844, 0.3367], ["O", 0.7481, 0.2749, 0.5542], ["Mg", 0.1271, 0.6907, 0.5873], ["O", 0.2613, 0.2926, 0.2932], ["O", 0.9956, 0.2552, 0.9183], ["Mg", 0.9636, 0.6491, 0.8456], ["O", 0.0988, 0.0617, 0.7449], ["Al", 0.9189, 0.5925, 0.4168], ["O", 0.7896, 0.7848, 0.1135], ["O", 0.8176, 0.6572, 0.7457], ["O", 0.1596, 0.479, 0.1203], ["Al", 0.5822, 0.5065, 0.3023], ["O", 0.8269, 0.4779, 0.9152], ["Al", 0.7805, 0.9847, 0.7808], ["Al", 0.7603, 0.437, 0.0551], ["O", 0.81, 0.1332, 0.7346], ["O", 0.2618, 0.8834, 0.0002], ["O", 0.2236, 0.6791, 0.9304], ["Al", 0.7264, 0.5491, 0.8129], ["O", 0.8939, 0.5322, 0.1283], ["O", 0.6885, 0.3813, 0.3189], ["O", 0.175, 0.3005, 0.7331], ["O", 0.3418, 0.0633, 0.1184], ["Al", 0.4093, 0.6548, 0.2283]]}, "run_times": ["r²SCAN and HSE06 on the channel's crystal in our DFT code (8 atoms): 44 s on 16 vCPUs (Intel Xeon).", "melt and quench of the insulator on the channel with PET-MAD, 10 runs (260 atoms): 625 to 1,702 s each on 16 vCPUs (AMD EPYC, Intel Xeon).", "r²SCAN relaxation of the stack in our DFT code, 10 runs (260 atoms): 230 to 518 s each on 16 vCPUs (AMD EPYC, Intel Xeon).", "melt, quench and vibrations of the glass with PET-MAD, on its energy's gradient, 6 runs (120 atoms): 5,809 to 6,019 s each on 4 vCPUs (AMD EPYC).", "r²SCAN relaxation of the glass in our DFT code, 6 runs (120 atoms): 62 to 354 s each on 16 vCPUs (AMD EPYC, Intel Xeon).", "levels of the glass in our DFT code, once with HSE06 and twice with dielectric-dependent PBE0, 6 runs (120 atoms): 157 to 385 s each on 16 vCPUs (AMD EPYC, Intel Xeon)."]}